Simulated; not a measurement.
{"formula": "InCrS3", "space_group": "Cmc2_1", "property": "orbital make-up of the electronic states", "method": {"name": "r²SCAN+rVV10, with Löwdin's projections of the states", "program": "our DFT code", "known_error": "In our tests on 61 crystals, our DFT code and VASP agreed within 0.05 eV on a centre and 1 point on a share nine times in ten, but another choice of orbitals often changes a share by 10 to 60% of itself, and typically moves a centre by 0.1 eV, or by 0.3 for an early metal's d and 0.7 for a metal's p."}, "notes": ["Our DFT code projects the states on free atoms' orbitals, made orthogonal by Löwdin's method, and our own script averages over energy, so counts and shares are approximate.", "A shell's centre is the mean energy of the middle 80% of its filled states, over all its element's atoms, and its marks are the means around their 10% and 90% points. Its count includes its share of the bonds, so a formally empty shell has one too.", "Energies are from the valence-band top, and states are counted down to −17 eV. A shell may have gaps between its marks, so its centre is a mean and needn't be a level. Weight in a distant band can pull a mark far out, and the centre too.", "The shares of the highest filled and the lowest empty state are means over any states that are degenerate with them. Those within 0.3 eV can differ, since a flatter band nearby can outweigh that state.", "The rest of the states lies in shells that aren't named, such as most elements' outer s, or in no orbital, as between the atoms. Most metals' empty p shells aren't projected on, so their neighbours' counts and shares take in part of that weight.", "These states are calculated without spin–orbit coupling, which would split In 5p.", "The remaining notes are on the crystal's structure and ground state.", "Without a U, the gap in r²SCAN+rVV10 of a compound with moments on an open d shell can be several times too narrow.", "r²SCAN+rVV10 can choose the wrong magnetic order, or give one to a crystal that really has none."], "structure": {"cell": {"a": 3.737, "b": 17.846, "c": 6.153}, "sites": [["In", "4a", 0, 0.1178, 0], ["Cr", "4a", 0, 0.3276, 0.0499], ["S", "4a", 0, 0.1069, 0.3892], ["S", "4a", 0, 0.2337, 0.7544], ["S", "4a", 0, 0.435, 0.2948]], "relaxed_in": "r²SCAN+rVV10", "starting_structure": "a calculated one from the Alexandria database"}, "values": {"filled_shells": {"In 5s": {"electrons_per_atom": 1.0, "centre_eV": -6.43, "lower_mark_eV": -13.1, "upper_mark_eV": -2.7}, "In 5p": {"electrons_per_atom": 1.5, "centre_eV": null, "lower_mark_eV": null, "upper_mark_eV": -1.5}, "Cr 3d": {"electrons_per_atom": 4.6, "centre_eV": -2.15, "lower_mark_eV": -5.0, "upper_mark_eV": -0.9}, "S 3p": {"electrons_per_atom": 4.6, "centre_eV": -2.72, "lower_mark_eV": -5.1, "upper_mark_eV": -0.9}}, "shares_within_0.3_eV_of_the_valence_band_top_percent": {"S 3p": 89, "Cr 3d": 7, "In 5p": 1, "the rest": 3}, "shares_within_0.3_eV_of_the_conduction_band_bottom_percent": {"Cr 3d": 59, "S 3p": 27, "In 5s": 2, "In 5p": 2, "the rest": 10}, "shares_of_the_highest_filled_state_percent": {"S 3p": 97, "Cr 3d": 1, "the rest": 2}, "shares_of_the_lowest_empty_state_percent": {"Cr 3d": 61, "S 3p": 25, "In 5s": 1, "In 5p": 1, "the rest": 11}}, "ground_state": {"method": "r²SCAN+rVV10", "program": "our DFT code", "energy_above_hull_meV_per_atom": 69, "magnetic_order": "antiferromagnetic"}, "notes_on_the_results": {"notes": ["Part of In 5p lies far down, among the s bands, which pull its lower mark down to −13.1 eV, and can pull its centre too, which comes out at −6.35 eV, so neither is given as a value."]}, "run_times": {"this_property": ["Our DFT code, r²SCAN+rVV10 single point with density of states (20 atoms, 147 k-points, 1,125-point k-mesh for the density of states, spin-polarised): 4.2 min on 16 vCPUs (AMD EPYC)."]}}